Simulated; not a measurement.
{"formula": "Li2Mn3PuS6", "space_group": "C2/m", "property": "relaxed structure and formation energy", "method": {"name": "r²SCAN", "program": "dft", "known_error": "On compounds of Pa to Cm in our tests, with or without rVV10, it missed over 50 measured formation enthalpies by 0.07 to 0.08 eV per atom and 147 volumes by 2.2% on average."}, "notes": ["A learned potential took the relaxation's first steps, and DFT finished it. No distortion of lower symmetry was looked for, except any that an order of spins or orbitals brings, so the crystal may be unstable against one.", "The values with spin–orbit coupling rest on a further run, with no atom moved and the spins started along c. All the others leave it out. With Pa to Cm we haven't tested the coupling's effect on the formation energy against measurement, and it can differ much between functionals and between programs.", "The hull is built from a list of measured and predicted phases of these elements, in the same method. Most of those were relaxed by a learned potential and then loosely by DFT, which in a few left the potential's cell as it was.", "In our tests the cohesive energies of 22 transition metals missed by 0.4 eV per atom on average, and a compound carries its elements' errors in proportion.", "In our tests the cohesive energies of Th to Cm missed by up to 1 eV per atom.", "The density takes Pu's mass number as 244.", "A label such as Mn1 counts that element's sites, in the structure's order.", "Our list of phases has no other structure of this formula, so none was compared.", "A partly filled 5f shell has several states in r²SCAN, and a calculation can end in one that is up to 0.1 eV per atom above the lowest, with another gap and another ranking of the magnetic orders.", "The moments on plutonium are the spins alone, without the orbital moment, which opposes the spin and is usually as large or larger. The real moments on plutonium, and their order, may be quite different, or they may vanish. With five 5f electrons plutonium's real moment is about 1 μB at most, and with six it is zero, so a larger spin here doesn't mean a larger real moment.", "Plutonium has no stable isotope, so this crystal is radioactive.", "r²SCAN can choose the wrong magnetic order, or give one to a crystal that really has none."], "structure": {"cell": {"a": 6.41, "b": 11.106, "c": 6.491, "beta": 109.29}, "sites": [["Li", "4g", 0, 0.1671, 0], ["Mn", "2c", 0, 0, 0.5], ["Mn", "4h", 0, 0.3342, 0.5], ["Pu", "2b", 0, 0.5, 0], ["S", "4i", 0.2514, 0, 0.2625], ["S", "8j", 0.2458, 0.1679, 0.7347]], "relaxed_in": "r²SCAN", "before_relaxation": {"source": "a calculated one from the Alexandria database", "space_group": "C2/m", "cell": {"a": 6.401, "b": 11.108, "c": 6.465, "beta": 109.33}, "sites": [["Li", "4g", 0, 0.1675, 0], ["Mn", "2c", 0, 0, 0.5], ["Mn", "4h", 0, 0.3366, 0.5], ["Pu", "2b", 0, 0.5, 0], ["S", "4i", 0.2481, 0, 0.2635], ["S", "8j", 0.2443, 0.1691, 0.7316]]}}, "values": {"formation_energy_eV_per_atom": -1.4, "energy_above_hull_meV_per_atom": 3, "cohesive_energy_eV_per_atom": 4.22, "band_gap_eV": 0.3, "gap_is_direct": false, "least_direct_gap_eV": 0.37, "density_g_per_cm3": 4.68, "volume_Å3_per_atom": 18.17, "magnetic_order": "antiferromagnetic", "kind_of_order_is_decided_in_this_method": true, "net_moment_μB_per_formula_unit": 0.0, "formation_energy_with_spin_orbit_eV_per_atom": -1.405, "band_gap_with_spin_orbit_eV": 0.4, "dimensions_of_bonding": 3, "is_polar": false, "nearest_neighbours_Å": {"Mn–S": 2.57, "Li–S": 2.67, "Pu–S": 2.69}, "neighbours": {"Li": "6 S (4 at 2.67 and 2 at 2.69 Å) [LiS₆ octahedron, angles 87 to 93°]", "Mn1": "6 S (2 at 2.57 and 4 at 2.59 Å) [MnS₆ octahedron]", "Mn2": "6 S (4 at 2.57 and 2 at 2.58 Å) [MnS₆ octahedron]", "Pu": "6 S at 2.69 Å [PuS₆ octahedron]", "S1": "3 Mn (1 at 2.57 and 2 at 2.58 Å), 2 Li at 2.67 Å and 1 Pu at 2.69 Å", "S2": "3 Mn (2 at 2.57 and 1 at 2.59 Å), 2 Li at 2.67 and 2.69 Å and 1 Pu at 2.69 Å"}, "shortest_distances_of_other_pairs_Å": {"Mn–Mn": 3.68, "Li–Li": 3.7, "Li–Pu": 3.7, "Mn–Pu": 3.73, "Li–Mn": 3.73}, "lowest_mixture_of_other_formulas": [{"formula": "MnS", "space_group": "F-43m", "share_of_atoms": 0.389, "formation_energy_eV_per_atom": -1.12, "structure_is_from": "the Materials Project"}, {"formula": "Pu3S5", "space_group": "Pnma", "share_of_atoms": 0.222, "formation_energy_eV_per_atom": -2.052, "structure_is_by_analogy": true}, {"formula": "LiMnS2", "space_group": "Pnnm", "share_of_atoms": 0.222, "formation_energy_eV_per_atom": -1.166, "structure_is_from": "our own calculations"}, {"formula": "Li2S", "space_group": "Fm-3m", "share_of_atoms": 0.167, "formation_energy_eV_per_atom": -1.511, "structure_is_from": "the Materials Project"}], "energy_above_that_mixture_meV_per_atom": 3}, "notes_on_the_results": {"notes": ["Through its 6 S, Li shares edges with 3 Li, 6 Mn and 3 Pu, and corners with 6 Mn. Through its 6 S, each Mn shares edges with 4 Li, 6 Mn and 2 Pu, and corners with 4 Li and 2 Pu. Through its 6 S, Pu shares edges with 6 Li and 6 Mn, and corners with 6 Mn.", "The formation energy is relative to bcc Li, antiferromagnetic δ-Mn (lower in r²SCAN than its usual form), distorted δ-Pu (not its usual form, antiferromagnetic in r²SCAN, unlike the real metal) and orthorhombic S₈.", "The MnS in the mixture lies 45 meV per atom below its usual form, which is in space group Fm-3m (COD 9008675).", "Its gap is called direct or indirect in the zone of the magnetic cell, which is twice as large as the crystal's primitive cell and folds its bands. r²SCAN puts the filled 5f levels of plutonium too high and the empty ones too low, so the real gap may be much wider than r²SCAN's.", "Spin–orbit coupling changes the gap by at most a third, and on average narrows the direct gaps by under a third of the least one, so the bands are taken not to be inverted by it."]}, "run_times": {"relaxation_and_ground_state": ["The learned potential PET-OMat, first guess at the structure, which DFT may not use (12 atoms): 7 s on 4 vCPUs (AMD EPYC).", "r²SCAN single point, 7 runs (12 atoms, spin-polarised): from 53 s to 1.8 min (both of those: 4×4×4 k-mesh, light settings) on 4 vCPUs (Intel Xeon), summing to 7.6 min.", "r²SCAN single point, 17 runs (spin-polarised): from 17 s to 4.2 min (both of those: 24 atoms, 32 k-points, light settings) on 16 vCPUs, summing to 19 min.", "r²SCAN relaxation, 3 runs (spin-polarised): from 2.0 min (12 atoms, 100 k-points, 7 steps) to 3.4 min (24 atoms, 48 k-points, 4 steps) on 16 vCPUs (Intel Xeon), summing to 8.5 min.", "r²SCAN single point with band energies, 4 runs (24 atoms, spin-polarised): from 23 s (32 k-points, bands at 14 k-points) to 3.2 min (96 k-points, bands at 197 k-points) on 16 vCPUs, summing to 5.6 min.", "r²SCAN+SOC single point with band energies, 2 runs (24 atoms, 32 k-points): 7.6 min (bands at 14 k-points) and 72 min (with a search for the band edges over many further k-points) on 16 vCPUs (Intel Xeon).", "Together these used 31 vCPU-hours."]}}